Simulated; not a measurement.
{"formula": "BaZnOS", "space_group": "Cmcm", "property": "relaxed structure and ground state", "method": {"name": "vdW-DF2", "program": "VASP 6.6.1", "in_general": "The crystal is relaxed with density functional theory in VASP, a plane-wave PAW code, using vdW-DF2, a nonlocal van der Waals functional, with spin. DFT starts from a learned potential's guess (PET-MAD or PET-OMat) where that lies near the starting structure, and from the starting structure too where the guess goes far. A few collinear magnetic orders are tried wherever a moment survives, and the relaxation keeps the starting symmetry unless such an order lowers it. All this is at 0 K, for perfectly ordered crystals, without zero-point energy, spin–orbit coupling or a Hubbard U. VASP gives the energies, forces and stresses, and our own optimiser moves the atoms and the cell, with the stress corrected for the finite cutoff."}, "values": {"volume_Å3_per_atom": 21.27, "density_g_per_cm3": 4.9, "formation_energy_eV_per_atom": -2.02, "band_gap_eV": 1.98, "least_direct_gap_eV": 1.98, "magnetic_order": "none"}, "structure": {"cell": {"a": 4.049, "b": 13.345, "c": 6.297}, "sites": [["Ba", "4c", 0, 0.3922, 0.25], ["Zn", "4c", 0, 0.0979, 0.25], ["O", "4a", 0, 0, 0], ["S", "4c", 0, 0.6938, 0.25]], "relaxed_in": "vdW-DF2", "starting_structure": "a measured one from the Crystallography Open Database", "before_relaxation": {"space_group": "Cmcm", "cell": {"a": 3.962, "b": 12.854, "c": 6.117}, "sites": [["Ba", "4c", 0, 0.3921, 0.25], ["Zn", "4c", 0, 0.0978, 0.25], ["O", "4a", 0, 0, 0], ["S", "4c", 0, 0.6939, 0.25]]}}, "measured": ["Measured at 240 K: a = 3.962 Å, b = 12.854 Å and c = 6.117 Å (Broadley et al., Inorganic Chemistry, 2005; COD 4310117). The relaxed volume is 9.2% larger. In the measured cell, the relaxed fractional coordinates put every atom within 0.01 Å of its measured place."], "notes_on_the_results": {"notes": ["Relaxed BaZnOS: space group Cmcm, 8 atoms in the primitive cell, 21.27 Å³ per atom, 4.90 g/cm³", "Neighbours: Ba has 4 O at 2.94 Å and 4 S (2 at 3.33 and 2 at 3.35 Å) [1 more S at 4.02 Å]. Zn has 2 O at 2.05 Å (101° apart) and 2 S at 2.39 Å [ZnO₂S₂ tetrahedron, angles 101 to 115°]. O has 2 Zn at 2.05 Å (180° apart) and 4 Ba at 2.94 Å. S has 2 Zn at 2.39 Å (115° apart) and 4 Ba (2 at 3.33 and 2 at 3.35 Å). The shortest Ba–Zn distance is 3.41 Å.", "Formation energy: −2.020 eV per atom, from bcc Ba (space group Im-3m), hcp Zn (space group P6_3/mmc), O₂ molecules and orthorhombic S₈ (space group Fddd).", "Magnetism: no moments survive from a start with parallel spins.", "Band gap (vdW-DF2): 1.98 eV, direct, at Γ."]}, "run_times": {"this_calculation": ["VASP, vdW-DF2 single point, 2 runs (8 atoms): 33 s (36 k-points, spin-polarised, light settings) and 56 s (144 k-points) on 16 vCPUs (AMD EPYC).", "The learned potential PET-OMat, finite-difference Hessian to precondition DFT's relaxation (8 atoms): 10 s on 4 vCPUs (AMD EPYC).", "VASP, vdW-DF2 relaxation (8 atoms, 36 k-points, 4 steps): 1.7 min on 16 vCPUs (AMD EPYC).", "VASP, vdW-DF2 single point with band energies (8 atoms, 48 k-points, bands at 86 k-points): 74 s on 16 vCPUs (AMD EPYC).", "Together these used 71 vCPU-minutes."]}}